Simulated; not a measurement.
{"formula": "LuBr2Cl", "space_group": "C2/m", "property": "refractive index and optical absorption", "method": {"name": "r²SCAN+rVV10 by independent particles, moved to HSE06's gap, without excitons, local fields, phonons or spin–orbit coupling", "program": "dft", "known_error": "In our tests on 54 crystals with direct gaps over 1.2 eV, it missed the refractive index measured below the gap by 3% on average, while Abbe numbers were about a quarter too high, and absorption near the edge was often only half the measured."}, "notes": ["Local fields would lower the index and the absorption most for light polarised perpendicular to its layers. In our tests on four layered semiconductors, that index less the one within the layers was 0.2 to 0.6 too high, so a large birefringence may be half the real one, and a small one many times too small or of the wrong sign.", "The onsets rest on HSE06's gap, which is too narrow in such halides, and leave out excitons, which lower a real edge and so take back part of that error. In our tests on five, that gap lay from 1.5 eV under the measured edge of absorption to 0.3 above it.", "Coordinates of k are in the reciprocal axes of the conventional cell.", "The remaining notes are on the crystal's structure and ground state.", "The gap of a halide in r²SCAN+rVV10 is typically 25 to 35% too narrow, by our tests."], "values": {"refractive_index_at_long_wavelengths": 1.84, "electronic_permittivity": 3.38, "refractive_index_at_589_nm": 1.88, "refractive_index_at_589_nm_by_polarisation": {"at 40° from c": 1.85, "along b": 1.87, "at 20° from a": 1.9}, "birefringence_at_long_wavelengths": 0.048, "birefringence_at_589_nm": 0.054, "abbe_number": 33, "onset_of_direct_absorption_at_1_per_μm_eV": 5.59, "onset_above_band_gap_eV": 0.37, "onset_of_direct_absorption_at_10_per_μm_eV": 5.84, "direct_absorption_at_589_nm_per_μm": 0, "efficiency_of_an_ideal_solar_cell_0.5_μm_thick_by_direct_absorption_percent": 0.0}, "structure": {"cell": {"a": 6.908, "b": 11.628, "c": 6.676, "beta": 109.54}, "sites": [["Lu", "4g", 0, 0.1647, 0], ["Br", "8j", 0.2454, 0.172, 0.7523], ["Cl", "4i", 0.2109, 0, 0.2329]], "relaxed_in": "r²SCAN+rVV10", "starting_structure": "a calculated one, made by putting other elements into a structure from the Materials Project or the Crystallography Open Database and relaxing it with the learned potential PET-OMat"}, "ground_state": {"method": "r²SCAN+rVV10", "program": "dft", "energy_above_hull_meV_per_atom": 4, "magnetic_order": "none"}, "notes_on_the_results": {"notes": ["Every transition is moved up by 0.81 eV, which makes the least direct gap 5.27 eV, as in HSE06. The band gap in HSE06 is 5.22 eV, and without phonons nothing is absorbed between the two.", "The transition across r²SCAN+rVV10's least direct gap, at the zone-boundary point k = (0, 1, 0), is forbidden or nearly so: its Kane energy 2|p|²/m is under 0.01 eV. The first transition at that point whose mean Kane energy is 1 eV or more lies 0.55 eV higher.", "Direct absorption that is under 1 per μm, but can still matter in a thick piece, begins at the least direct gap of 5.27 eV.", "Some polarisation reaches 1 per μm at 5.56 eV, and at 5.75 eV all of them do, a spread of 0.19 eV. The first polarisation lies at 34° from a and the last along b, 90° apart.", "Up to 12 eV, the mean ε₂, smoothed by 0.1 eV, has peaks of 5.2 at 6.5 eV and 5.4 at 9.3 eV."]}, "run_times": {"this_property": ["HSE06 single point with band energies (8 atoms, 3×3×3 k-mesh, bands at 5 k-points): 12 s on 16 vCPUs (Intel Xeon).", "r²SCAN+rVV10 single point with independent-particle optics (8 atoms, 80 k-points, 101 bands, k·p interpolation between the k-points): 80 s on 4 vCPUs (Intel Xeon).", "r²SCAN+rVV10 single point with independent-particle optics (8 atoms, 80 k-points, 1 k-point for the optics, 32 empty bands): 31 s on 4 vCPUs (Intel Xeon).", "Together these used 11 vCPU-minutes."]}}